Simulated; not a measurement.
{"formula": "HfTiAu2", "space_group": "P4mm", "property": "magnetic ground state among collinear orders", "method": {"name": "r²SCAN", "program": "dft", "known_error": "On metals with no moment on V to Ni or in an f shell in our tests, it told rightly whether a magnet has a net moment or is an antiferromagnet in 4 of 7, gave moments to 7 of 18 that have no magnetic order, and made weak magnets' moments several times too large. Its competing phases and elements may have used any of our builds. Put on one zero, their energies agreed within 0.13 meV per atom in nine of ten, but about one magnetic run in fifty ended in another state."}, "notes": ["The moments are spins alone, and a site's is that within a sphere whose radius is about 0.4 of its atom's shortest bond.", "The values with spin–orbit coupling rest on a further run, with no atom moved and the spins started along c. All the others leave it out."], "caution": "Some of these results are doubtful; see the notes after them.", "values": {"magnetic_order": "antiferromagnetic", "kind_of_order_is_decided_in_this_method": false, "net_moment_μB_per_formula_unit": 0.0, "site_moments_μB": {"Ti": [0.49, -0.49]}, "with_spin_orbit": {"sizes_of_spin_moments_μB": {"Ti": 0.46}}, "without_it_on_the_same_k_points": {"sizes_of_spin_moments_μB": {"Ti": 0.48}}, "list_of_orders": [{"order": "the ground state's order (spins opposed in all of the Ti–Ti pairs at 3.42 Å and all at 6.19 Å)", "energy_meV_per_magnetic_atom": -2.8}, {"order": "spins opposed in all of the Ti–Ti pairs at 3.42 Å and none at 6.19 Å", "energy_meV_per_magnetic_atom": -1.6}, {"order": "no moments", "energy_meV_per_magnetic_atom": 0}]}, "structure": {"cell": {"a": 3.423, "c": 6.181}, "sites": [["Hf", "1a", 0, 0, 0], ["Ti", "1b", 0.5, 0.5, 0.2857], ["Au", "1a", 0, 0, 0.4973], ["Au", "1b", 0.5, 0.5, 0.7627]], "relaxed_in": "r²SCAN", "starting_structure": "a calculated one from the Open Quantum Materials Database"}, "ground_state": {"method": "r²SCAN", "program": "dft", "energy_above_hull_meV_per_atom": 14}, "notes_on_the_results": {"notes": ["By their coarse meshes of k-points, the list's energies can be several meV off.", "The magnetic order is undecided, since the lowest states are too close to rank with confidence. The values are for one of them. Spins are opposed in all of the Ti–Ti pairs at 3.42 Å and in none at 4.84 Å. The spins form alternating (111) layers, 2.3 Å apart. Only some starts reach its moments, and DFT often gives such a metal moments that the real one lacks, so this one's may not be real.", "This is the lowest state found from nine collinear starts. The list's distances and energies, per Ti, are from rougher runs with fewer k-points, on the structure relaxed from parallel spins. With the two compared states relaxed and with the full k-points, this state lies 2.9 meV per Ti below the state without moments."]}}